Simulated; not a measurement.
{"formula": "FeTiO3", "space_group": "P1", "property": "how the gap and the moments change with volume and pressure", "method": {"name": "a calculation under pressure, starting from the crystal as relaxed in r²SCAN+U (U = 2.5 eV on Fe and 1.4 eV on Ti)", "program": "our DFT code", "run_in": "r²SCAN+U", "as_run": ["Our DFT code calculated the response to pressure, in r²SCAN+U."], "in_general": "The crystal is held at 2% less and more volume, or 1% if its gap is narrow, with its shape and atoms relaxed, in the ground state's own method and magnetic order. The gap is that method's own, and not a hybrid's. No slope counts where the two sides differ widely, as when another band edge or spin state takes over. Our DFT code or VASP gives each cell's forces, stress, moments and levels. Our DFT code relaxes the atoms, and our own scripts do so for VASP, whose stress they correct for its cutoff. They also choose the cells and take differences."}, "structure": {"cell": {"a": 5.078, "b": 5.108, "c": 5.515, "alpha": 116.76, "beta": 90.01, "gamma": 119.75}, "sites": [["Fe", "1a", 0, 0, 0], ["Fe", "1a", 0.2949, 0.5789, 0.8706], ["Ti", "1a", 0.501, 0.9979, 0.497], ["Ti", "1a", 0.7912, 0.5811, 0.374], ["O", "1a", 0.0818, 0.7764, 0.1919], ["O", "1a", 0.2027, 0.8017, 0.6663], ["O", "1a", 0.426, 0.5145, 0.2059], ["O", "1a", 0.585, 0.4562, 0.6677], ["O", "1a", 0.6946, 0.1242, 0.2058], ["O", "1a", 0.8633, 0.0686, 0.6753]], "relaxed_in": "r²SCAN+U (U = 2.5 eV on Fe and 1.4 eV on Ti)", "starting_structure": "a measured one from the Crystallography Open Database"}, "values": {"gap's_slope_with_the_logarithm_of_the_volume_in_eV": 2.7, "gap's_slope_with_pressure_in_meV_per_GPa": -14.8, "least_direct_gap's_slope_with_the_logarithm_of_the_volume_in_eV": 2.64, "growth_of_the_moments_for_1%_more_volume_in_%": 0.05, "bulk_modulus_under_hydrostatic_pressure_in_GPa": 182}, "notes_on_the_results": {"notes": ["Our DFT code calculated the response to pressure, in r²SCAN+U.", "Under pressure: with 2% less and more volume (steps of 0.02 in ln V), and the shape and atoms relaxed, in the same magnetic order, the pressure changes by +3.80 and −3.47 GPa, which is a bulk modulus of 182 GPa. Each 1% of volume changes a by 0.25%, b by 0.25% and c by 0.37%.", "The r²SCAN+U gap changes by −52 meV when squeezed and by +56 meV when stretched, so dE/d ln V is 2.70 eV and dE/dP is −14.8 meV per GPa.", "The least direct gap changes by −51 meV when squeezed and by +54 meV when stretched, so its dE/d ln V is 2.64 eV and its dE/dP is −14.5 meV per GPa.", "The integral of the spin density's size, which is 0.79 μB per atom, changes by −0.11% when squeezed and by +0.11% when stretched, so d ln m/d ln V is 0.05."]}, "run_times": {"this_calculation": ["Our DFT code, r²SCAN+U relaxation in a fixed cell, 9 runs (20 atoms, 192 k-points, spin-polarised): from 2.4 min (3 steps) to 8.4 min (8 steps) on 16 vCPUs (AMD EPYC), summing to 54 min.", "Our DFT code, r²SCAN+U single point with band energies, 3 runs (20 atoms, 192 k-points, spin-polarised): from 58 s (bands at 90 k-points) to 97 s (bands at 96 k-points) on 16 vCPUs (AMD EPYC), summing to 3.7 min.", "Together these used 15 vCPU-hours."]}}